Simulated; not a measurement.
{"molecule": "HfMe(OMe)", "what": "The cross section and rate for the ionisation of methoxo(methyl)hafnium by electrons, with its polarisability, in the gas", "formula": "C2H6HfO", "ligands": {"Me": "methyl", "OMe": "methoxo"}, "about": "Each species is calculated as one molecule in vacuum, in its lowest form found. Molecules are chosen to fill series, and some have never been made.", "series": ["The ions of MMe(OMe), in the gas", "The ions of Hf(OMe)X, in the gas", "The ions of HfMeX, in the gas", "The ions of Hf(MeCp)ₙMe(OMe), in the gas", "The ions of HfMe₂₋ₙ(OMe)ₙ, in the gas"], "method": {"structure": "The lowest form found of the neutral, a singlet, from starts that the learned potential OrbMol-v2 proposed. It was relaxed in ωB97X-D3(BJ), in PySCF.", "cross_section": "The binary-encounter-Bethe (BEB) model of Kim and Rudd (Phys. Rev. A 50, 3954), a formula with no fitted constant, on the binding and kinetic energies of Hartree–Fock orbitals from PySCF 2.15.1. Those are in def2-TZVP. The level with the largest share (100%) of the orbital that ωB97X-D3(BJ)'s ion lacks is moved to ωB97M-V's vertical ionisation energy, as is any that lies above that, and the others keep Hartree–Fock's energies, which are often too deep. The rates depend strongly on those levels, so they're rougher than the peak. It's the total over all the ions that a collision gives, but leaves out excitation followed by autoionisation. Orbitals of like energies are listed together. Atoms beyond Ne have that basis uncontracted, and SBKJC core potentials, after Huo and Kim (Chem. Phys. Lett. 319, 576). Ionisation from those cores is left out.", "on_G₀W₀'s_levels": "The same sum, on ωB97X-D3(BJ)'s orbitals in that basis, with their binding energies from PySCF's G₀W₀ (density-fitted, by analytic continuation), and with no level moved. Each estimates a band of the photoelectron spectrum, without spin–orbit coupling, though beyond about 20 eV a real band often breaks up into satellites. Levels that DFT puts deeper than 40 eV only keep DFT's energies, and are marked so. A level's make-up is Löwdin's, in the free atoms' orbitals.", "dipole_and_polarisability": "ωB97M-V without its VV10 term, in PySCF, with all electrons in x2c-TZVPPall and diffuse functions. The polarisability is the electronic part alone, from the dipole in small static fields."}, "checks_against_measurements": ["On 1 measured peak cross section of a transition metal's compound, BEB on Hartree–Fock's levels is off by 0.30 Å² (2.0%), but that is too few to judge. BEB on G₀W₀'s levels is off by 9.7%.", "The rates, and the cross sections away from the peak, aren't checked.", "On 23 measured first photoelectron bands of transition metals' compounds (mostly closed shells), G₀W₀ is off by a mean of 0.25 eV (2.6%) and at most 0.7 eV, which passes the limit of 5% that was set beforehand. Their deeper levels aren't checked.", "On 16 measured polarisabilities (of hydrides, halides, three metallocenes and OsO4), ωB97M-V is off by a mean of 0.31 Å³ (3.6%), which passes the limit of 6% that was set beforehand, as do its trends. It had no case like this one, so this counts as unchecked."], "vertical_ionisation_energy_eV": {"ωB97M-V": 6.61, "PBE0-D3(BJ)": 6.37, "r²SCAN-D4": 6.19, "B2GP-PLYP-D3(BJ)": 6.48, "CCSD(T)": 6.69}, "Hartree–Fock_orbitals_[binding_eV,kinetic_eV,electrons]": [[6.4, 16.5, 2, "moved to the ionisation energy"], [10.8, 31.2, 2], [12.6, 49.1, 4], [14.6, 25.1, 4], [17.1, 34.6, 2], [17.1, 43.4, 4], [24.6, 35.4, 2], [25.0, 41.6, 2], [35.7, 71.2, 2], [45.3, 43.6, 6], [81.9, 33.2, 2], [305.6, 436.0, 4], [559.3, 794.4, 2]], "BEB_cross_section_Å²": {"8 eV": 0.744, "10 eV": 1.73, "12 eV": 2.63, "15 eV": 4.11, "20 eV": 6.71, "30 eV": 10.1, "50 eV": 12.5, "70 eV": 12.8, "100 eV": 12.2, "200 eV": 9.57, "500 eV": 5.58, "1000 eV": 3.38}, "its_peak": {"eV": 66, "Å²": 12.8}, "BEB_rate_coefficient_for_Maxwellian_electrons_m³_per_s": {"kT = 2 eV": {"value": 1.9e-15, "with_the_methods'_highest_and_lowest_ionisation_energies": [1.8e-15, 2.5e-15]}, "kT = 3 eV": {"value": 8e-15, "with_the_methods'_highest_and_lowest_ionisation_energies": [7.7e-15, 1e-14]}, "kT = 5 eV": {"value": 3.2e-14, "with_the_methods'_highest_and_lowest_ionisation_energies": [3.1e-14, 3.6e-14]}, "kT = 10 eV": {"value": 1.2e-13, "with_the_methods'_highest_and_lowest_ionisation_energies": [1.1e-13, 1.3e-13]}}, "on_G₀W₀'s_levels": {"G₀W₀_levels_[binding_eV,kinetic_eV,electrons,make-up]": [[6.4, 18.5, 2, "59% Hf 6s, 33% Hf 5d"], [9.9, 32.2, 2, "68% C 2p"], [11.3, 51.1, 4, "60% O 2p"], [13.7, 25.7, 4, "57% C 2p, 38% H 1s"], [15.7, 37.4, 2, "42% C 2p, 31% O 2p"], [15.8, 33.6, 2, "47% C 2p, 25% O 2p"], [15.8, 49.3, 2, "47% O 2p, 28% C 2p"], [21.5, 36.1, 2, "48% C 2s, 40% H 1s"], [22.2, 43.7, 2, "39% C 2s, 32% H 1s"], [30.4, 71.6, 2, "63% O 2s"], [41.2, 43.5, 6, "97% Hf 5p", "DFT's"], [73.5, 33.7, 2, "98% Hf 5s", "DFT's"], [279.7, 435.5, 4, "99% C 1s", "DFT's"], [523.1, 793.8, 2, "100% O 1s", "DFT's"]], "BEB_cross_section_Å²": {"8 eV": 0.831, "10 eV": 1.81, "12 eV": 2.93, "15 eV": 4.73, "20 eV": 7.72, "30 eV": 11.5, "50 eV": 14.0, "70 eV": 14.3, "100 eV": 13.6, "200 eV": 10.6, "500 eV": 6.15, "1000 eV": 3.72}, "its_peak": {"eV": 65, "Å²": 14.4}, "BEB_rate_coefficient_for_Maxwellian_electrons_m³_per_s": {"kT = 2 eV": 2.1e-15, "kT = 3 eV": 9e-15, "kT = 5 eV": 3.6e-14, "kT = 10 eV": 1.3e-13}, "agreement": "Its first level, at 6.45 eV, is 2% below ωB97M-V's vertical ionisation energy. Its peak is 12% above that on Hartree–Fock's levels, and its rate at kT = 3 eV is 13% above theirs."}, "in_ωB97M-V": {"dipole_moment_D": 1.31, "mean_polarisability_Å³": 16.1}, "atoms_in_ωB97X-D3(BJ)_Å": "Hf 0.000 0.000 0.000; C 2.123 -0.033 -0.495; H 2.861 0.693 -0.149; H 2.457 -1.038 -0.178; H 2.130 -0.026 -1.601; C -1.308 2.318 1.842; O -1.027 1.199 1.042; H -0.593 3.123 1.646; H -2.316 2.681 1.623; H -1.253 2.043 2.899", "run_times": ["ωB97X-D3(BJ) relaxations of a neutral species, with its vibrations, and its single points in four functionals and with spin–orbit coupling, and its ions at that structure, its Hartree–Fock orbitals and its dipole in small fields, in PySCF (10 atoms): 1,057 s on 4 vCPUs (AMD EPYC).", "ωB97X-D3(BJ) single points of a neutral and its cation, with the neutral's Hartree–Fock orbitals and G0W0 levels, in PySCF (10 atoms): 31 s on 4 vCPUs (Intel Xeon)."]}